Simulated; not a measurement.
{"formula": "LaIrPdGa2", "space_group": "P4/nmm", "property": "electric field gradients and quadrupole couplings", "method": {"name": "r²SCAN", "program": "our DFT code", "known_error": "These runs use's own PAW data, which differ from the ground state's."}, "notes": ["The gradients are for atoms at rest. Vzz is the tensor's principal value of largest size. A coupling is the size of eQVzz/h, for the isotope's tabulated quadrupole moment Q (Stone, IAEA, INDC(NDS)-0833, 2021). A site's number counts its element's sites in the structure's order.", "Spin–orbit coupling is left out, which can move the gradients at and beside Ir. In our tests it moved some heavy elements' by next to nothing, and Bi's in Bi₂Se₃ by over half."], "caution": "Some of these results are doubtful; see the notes after them.", "values": {"sites": {"La": {"Vzz_1e21_V_per_m2": 4.46, "asymmetry": 0.0, "isotope": "139La", "quadrupole_coupling_size_MHz": 22.2, "highest_NQR_line_MHz": 4.76}, "Ir": {"Vzz_1e21_V_per_m2": -8.02, "asymmetry": 0.0, "Vzz_axis": "along c (towards a neighbouring Ga)", "isotope": "191Ir", "quadrupole_coupling_size_MHz": 158, "highest_NQR_line_MHz": 79.1}, "Pd": {"Vzz_1e21_V_per_m2": 9.7, "asymmetry": 0.0, "isotope": "105Pd", "quadrupole_coupling_size_MHz": 155, "highest_NQR_line_MHz": 46.4}, "Ga1": {"Vzz_1e21_V_per_m2": -0.85, "asymmetry": 0.0, "isotope": "69Ga", "quadrupole_coupling_size_MHz": 3.51, "highest_NQR_line_MHz": 1.75}, "Ga2": {"Vzz_1e21_V_per_m2": -5.78, "asymmetry": 0.0, "isotope": "69Ga", "quadrupole_coupling_size_MHz": 23.9, "highest_NQR_line_MHz": 11.9}}}, "structure": {"origin_choice": 2, "cell": {"a": 4.375, "c": 10.075}, "sites": [["La", "2c", 0.25, 0.25, 0.2542], ["Ir", "2c", 0.25, 0.25, 0.6298], ["Pd", "2a", 0.75, 0.25, 0], ["Ga", "2b", 0.75, 0.25, 0.5], ["Ga", "2c", 0.25, 0.25, 0.8743]], "relaxed_in": "r²SCAN", "starting_structure": "a guess, made by putting other elements into another crystal's structure, and relaxing or resizing it with learned potentials"}, "ground_state": {"method": "r²SCAN", "program": "our DFT code", "energy_above_hull_meV_per_atom": 6, "magnetic_order": "none"}, "notes_on_the_results": {"notes": ["By Löwdin's projections in our DFT code, Ir's d orbitals hold 8.14 electrons, and dxy + dx²−y² − (dxz + dyz)/2 − dz² is 0.00, with z along the axis of Vzz. These counts move charge from anions to cations, so they compare only between sites with like neighbours, and to about 0.03 electron. A positive imbalance makes Vzz more positive, but uneven p orbitals, which aren't counted, often outweigh it.", "The gradient at Pd is what is left of large parts that cancel. In our repeats of gradients over 0.3 × 10²¹ V/m² that passed our other checks, our DFT code's and VASP's sizes differed by over a quarter at 3 of 36 sites of Pd.", "The gradient at Ir is less sure than the known error says.", "At La, Pd, Ga1 and Ga2, a coarser mesh of k-points may change the gradient by up to a quarter, or by 0.04 × 10²¹ V/m² where it is small."]}, "run_times": {"this_property": ["Our DFT code, r²SCAN single point with electric field gradients (10 atoms, 2,028 k-points): 69 s on 4 vCPUs (Intel Xeon).", "Our DFT code, r²SCAN single point with electric field gradients on a coarser k-mesh as a check (10 atoms, 968 k-points): 48 s on 4 vCPUs (Intel Xeon).", "Our DFT code, r²SCAN single point (10 atoms, 486 k-points): 33 s on 4 vCPUs (AMD EPYC).", "Together these used 10 vCPU-minutes."]}}